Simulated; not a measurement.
{"material": "amorphous Ge₃₁Sb₁₆Se₅₃", "family": "selector and phase-change alloys", "design": {"base": "Se", "second": "Ge", "second_percent": 31, "third": "Sb", "third_percent": 16, "fourth": null, "fourth_percent": 0}, "nominal_atomic_percent": {"Ge": 31.0, "Sb": 16.0, "Se": 53.0}, "method": "One cell of this glass, which learned potentials quenched from the melt and DFT then relaxed. One cell's values scatter about the glass's. The melts were cooled under a load, which was chosen to bring six trial glasses near their measured densities. So fast a quench leaves more disorder than a real glass has, and the composition may really crystallise or unmix. VASP then calculated the cells in r²SCAN+rVV10 at one k-point, without spin. A cell counts as relaxed if no force is over 0.15 eV/Å. A learned potential proposes how the ions follow a strain or a field, and directions in which it slides are pinned. That can leave one cell's modulus a fifth too high. The moduli are Voigt's averages, an upper bound. Neighbours are counted within 0.4 Å of the sum of their covalent radii but not across four-membered rings, and their means are over the atoms. The mean bond length averages each kind of bond's median. The formation energy is from the elements' crystals and molecules, whose runs had their own cutoff and k-meshes, with no correction. The electrons' responses are plain r²SCAN's. The spectrum is of independent electrons on a finer mesh, with the empty bands raised by HSE06's shift. Tauc's line is fitted where α is 100,000 to 400,000 per cm. The index is at 1550 nm, from that spectrum alone. The index leaves out the defects' absorption, below the Tauc gap or under 0.25 eV in r²SCAN. A nearly gapless cell's index can be a fifth from the others'.", "check_against_measurements": {"summary": "Against measurements on chalcogenide films and glasses, this method's mean error, and its root-mean-square error in a change, were: density 3% low and 4% (32 cases, and 1 with no value); Young's modulus 14% low and 20% (32 cases); index 7% high and 11% (18 cases); dielectric constant κ 4% high and 24% (8 cases, and 2 with no value); Tauc gap 22% low and 29% (27 cases). Over amorphous materials of all sorts, they were 1% high and 2% for 50 bond lengths, and 1% high and 13% for 53 coordination numbers. Between like materials the Tauc gap did no better than predicting no change. There were too few cases to judge dielectric constant κ. No formation energy or thermal conductivity was compared.", "properties": {"density": {"bar": "met", "least_change_taken_as_resolved": "10%"}, "Young's modulus": {"bar": "missed, with an error in a change of 20%, against a bar of 13% and 44% for predicting no change", "least_change_taken_as_resolved": "22%"}, "refractive index": {"bar": "missed, with an error in a change of 11%, against a bar of 3.5% and 22% for predicting no change", "least_change_taken_as_resolved": "13%"}, "mean bond length": {"bar": "missed, with an error in a change of 2.7% among films, against a bar of 2% and 22% for predicting no change", "least_change_taken_as_resolved": "4%"}, "mean coordination number": {"bar": "missed, with an error in a change of 13% (15% among films), against a bar of 10% and 69% for predicting no change", "least_change_taken_as_resolved": "17%"}}, "failed": {"Tauc gap, between like materials": "an error in a change of 29%, against a bar of 9% and 24% for predicting no change"}}, "atoms_in_the_cell": {"Ge": 31, "Sb": 16, "Se": 53}, "density_g_per_cm3": 4.905, "youngs_modulus_gpa": 21.957, "mean_coordination": 2.84, "mean_bond_length_angstrom": 2.565, "formation_energy_ev_per_atom": -0.127, "static_dielectric_constant": 20.257, "refractive_index": 3.461, "tauc_gap_ev": 1.018, "bulk_modulus_gpa": 19.782, "shear_modulus_gpa": 8.348, "electronic_dielectric_constant": 10.863, "hse06_gap_between_levels_at_gamma_ev": 1.124, "failures": [], "structure_from_the_learned_potential": {"cubic_cell_side_angstrom": 14.118, "positions_angstrom": {"Ge": [[11.984, 12.154, 11.842], [1.957, 9.981, 9.527], [6.717, 13.974, 7.183], [8.807, 11.655, 1.877], [8.18, 9.006, 4.796], [0.356, 11.736, 11.406], [1.308, 12.054, 13.748], [12.935, 7.616, 11.136], [10.627, 0.834, 6.384], [13.523, 2.724, 4.55], [3.406, 0.88, 1.483], [3.293, 4.73, 6.814], [8.731, 8.021, 12.082], [13.231, 12.484, 7.922], [7.721, 12.308, 4.029], [12.836, 9.643, 0.137], [9.038, 3.764, 0.227], [6.121, 6.407, 13.352], [2.857, 4.256, 13.831], [5.672, 0.457, 11.117], [2.542, 1.165, 11.889], [5.069, 11.187, 10.848], [8.541, 6.922, 1.66], [13.078, 8.696, 8.054], [5.086, 11.305, 7.595], [2.747, 1.624, 5.283], [5.194, 1.854, 7.815], [3.4, 5.305, 2.937], [12.04, 4.36, 2.01], [4.429, 3.888, 10.592], [2.234, 12.679, 3.653]], "Sb": [[12.716, 5.923, 14.038], [4.16, 8.175, 4.916], [1.972, 9.178, 1.856], [10.922, 12.063, 9.293], [8.835, 13.797, 13.275], [8.528, 2.088, 9.549], [12.304, 3.513, 11.704], [11.611, 11.448, 4.671], [14.063, 0.829, 8.641], [8.164, 6.326, 5.173], [9.316, 12.325, 6.197], [4.744, 12.838, 2.366], [10.355, 1.237, 3.038], [9.894, 6.943, 7.563], [10.764, 4.215, 8.45], [5.256, 7.796, 9.388]], "Se": [[11.027, 12.804, 2.443], [3.428, 5.896, 9.528], [11.34, 0.179, 12.807], [13.296, 5.096, 3.857], [10.003, 6.469, 13.737], [8.279, 1.824, 6.732], [6.434, 3.669, 8.891], [7.555, 1.786, 12.276], [3.589, 9.126, 7.713], [7.105, 8.49, 14.031], [4.515, 2.562, 0.172], [9.726, 4.371, 2.609], [11.323, 0.737, 8.904], [4.288, 7.636, 2.271], [3.312, 10.924, 0.37], [12.339, 2.027, 1.531], [9.665, 9.562, 2.976], [7.578, 13.737, 9.591], [6.791, 10.545, 9.368], [0.295, 9.072, 12.558], [13.939, 11.351, 1.411], [13.057, 13.416, 5.671], [4.074, 9.109, 11.449], [8.399, 1.175, 1.288], [6.244, 10.37, 4.372], [0.579, 7.499, 9.309], [3.771, 6.396, 13.201], [2.239, 6.331, 4.956], [1.589, 3.491, 11.986], [13.214, 4.256, 9.368], [0.241, 0.311, 11.148], [1.476, 0.337, 0.092], [6.272, 0.044, 4.144], [2.138, 10.204, 4.233], [5.614, 12.605, 12.642], [6.891, 4.944, 0.968], [12.643, 7.947, 1.739], [10.855, 10.451, 13.205], [4.793, 2.828, 5.55], [3.156, 2.347, 9.008], [0.373, 10.498, 7.315], [12.094, 7.497, 6.271], [11.496, 9.259, 9.722], [10.061, 4.55, 11.094], [11.451, 3.103, 5.917], [8.921, 9.813, 6.901], [7.144, 6.154, 11.261], [5.882, 6.442, 6.404], [2.031, 2.02, 3.079], [3.617, 12.402, 9.4], [1.366, 4.981, 1.385], [2.814, 13.496, 5.965], [1.184, 3.077, 6.364]]}}, "structure_relaxed_by_dft": {"cubic_cell_side_angstrom": 14.159, "positions_angstrom": {"Ge": [[12.028, 12.143, 11.916], [1.911, 10.013, 9.504], [6.911, 13.853, 7.272], [8.864, 11.683, 1.876], [8.202, 9.066, 4.866], [0.369, 11.681, 11.564], [1.333, 12.132, 13.871], [12.963, 7.763, 11.285], [10.761, 0.796, 6.406], [13.586, 2.736, 4.466], [3.459, 0.844, 1.449], [3.281, 4.753, 6.78], [8.788, 7.939, 11.995], [13.34, 12.501, 7.951], [7.739, 12.371, 4.012], [12.865, 9.636, 0.289], [9.147, 3.78, 0.157], [6.185, 6.44, 13.396], [2.902, 4.233, 13.938], [5.679, 0.461, 11.008], [2.597, 1.311, 11.642], [4.943, 11.29, 10.813], [8.697, 6.896, 1.66], [13.09, 8.669, 8.099], [5.01, 11.384, 7.533], [2.746, 1.647, 5.277], [5.083, 1.697, 8.016], [3.477, 5.365, 2.923], [12.18, 4.366, 1.88], [4.526, 3.991, 10.676], [2.272, 12.718, 3.658]], "Sb": [[12.732, 5.787, 13.774], [4.199, 8.203, 4.932], [1.959, 9.198, 1.902], [11.018, 12.074, 9.346], [8.771, 13.837, 13.304], [8.522, 2.112, 9.685], [12.187, 3.554, 11.736], [11.626, 11.47, 4.705], [14.099, 0.878, 8.672], [8.15, 6.359, 5.236], [9.285, 12.384, 6.231], [4.813, 12.879, 2.364], [10.362, 1.278, 3.039], [9.899, 6.812, 7.624], [10.741, 4.123, 8.488], [5.229, 7.864, 9.333]], "Se": [[11.065, 12.87, 2.481], [3.487, 5.92, 9.536], [11.303, 0.101, 12.879], [13.316, 5.131, 3.803], [10.099, 6.486, 13.726], [8.304, 1.685, 6.815], [6.444, 3.602, 8.9], [7.48, 1.804, 12.319], [3.497, 9.108, 7.681], [7.219, 8.518, 13.982], [4.6, 2.594, 0.257], [9.863, 4.43, 2.536], [11.43, 0.712, 8.917], [4.336, 7.72, 2.27], [3.319, 10.954, 0.412], [12.397, 1.973, 1.548], [9.743, 9.638, 3.079], [7.714, 13.727, 9.718], [6.699, 10.656, 9.364], [0.312, 9.182, 12.682], [14.05, 11.363, 1.52], [13.066, 13.471, 5.678], [3.913, 9.197, 11.365], [8.419, 1.243, 1.248], [6.282, 10.417, 4.398], [0.579, 7.578, 9.462], [3.846, 6.374, 13.285], [2.253, 6.394, 4.92], [1.55, 3.567, 12.126], [13.189, 4.349, 9.383], [0.279, 0.369, 11.152], [1.563, 0.343, 0.031], [6.278, 0.069, 4.181], [2.227, 10.225, 4.296], [5.471, 12.704, 12.62], [7.004, 4.964, 0.952], [12.693, 7.999, 1.874], [10.924, 10.413, 13.257], [4.788, 2.799, 5.676], [3.037, 2.527, 9.18], [0.251, 10.444, 7.177], [12.133, 7.34, 6.373], [11.512, 9.312, 9.75], [9.98, 4.719, 11.015], [11.522, 3.06, 5.865], [8.916, 9.917, 6.957], [7.096, 6.158, 11.26], [5.927, 6.388, 6.537], [1.995, 1.888, 3.06], [3.558, 12.535, 9.322], [1.44, 4.991, 1.436], [2.763, 13.561, 5.988], [1.176, 3.106, 6.341]]}}, "run_times": ["melt and quench on a learned NEP in LAMMPS, and an anneal on PET-MAD-S 1.6, 6 runs (100 atoms): 1,256 to 1,270 s each on 4 vCPUs (AMD EPYC).", "r²SCAN+rVV10 relaxation in VASP, 6 runs (100 atoms): 648 to 2,059 s each on 16 vCPUs (AMD EPYC).", "r²SCAN response to a field in VASP, 4 runs (100 atoms): 1,134 to 1,594 s each on 16 vCPUs (AMD EPYC, Intel Xeon).", "r²SCAN+rVV10 force constants in VASP, 4 runs (100 atoms): 498 to 809 s each on 16 vCPUs (AMD EPYC).", "r²SCAN+rVV10 elastic constants in VASP, 6 runs (100 atoms): 617 to 1,114 s each on 16 vCPUs (AMD EPYC).", "HSE06 levels in VASP, 4 runs (100 atoms): 169 to 269 s each on 16 vCPUs (AMD EPYC, Intel Xeon).", "r²SCAN optical spectrum in VASP, 4 runs (100 atoms): 338 to 662 s each on 16 vCPUs (AMD EPYC, Intel Xeon)."]}